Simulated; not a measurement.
{"formula": "BaAg3Si2", "space_group": "C2/m", "property": "Bader charges", "method": {"name": "r²SCAN, with Bader's analysis of the density", "program": "our DFT code", "known_error": "In our tests on over 100 crystals, our DFT code's and VASP's mean charges of an element differed by 0.01 e in the median, and by about 0.3 e at most, in perchlorates, where our DFT code's match a calculation with all the electrons."}, "notes": ["A Bader charge is not an oxidation state: in a salt it's usually smaller, and in an alloy it also counts how the atoms share the space.", "Our own script averages the atoms' charges, and gives any maximum of the density on a bond between two like atoms of a non-metal or metalloid to those atoms.", "Electrons between the atoms, as in an electride, count as an atom's unless the density has a maximum there."], "values": {"mean_charges_e": {"Ba": 1.25, "Ag": -0.22, "Si": -0.29}, "mean_basin_volumes_Å3": {"Ba": 26.8, "Ag": 20.1, "Si": 20.9}}, "structure": {"cell": {"a": 16.373, "b": 4.378, "c": 7.824, "beta": 113.06}, "sites": [["Ba", "4i", 0.1571, 0, 0.0743], ["Ag", "4i", 0.0354, 0, 0.3537], ["Ag", "4i", 0.3191, 0, 0.5627], ["Ag", "4i", 0.4065, 0, 0.3202], ["Si", "4i", 0.1805, 0, 0.6471], ["Si", "4i", 0.4838, 0, 0.8412]], "relaxed_in": "r²SCAN", "starting_structure": "a calculated one from the Alexandria database"}, "ground_state": {"method": "r²SCAN", "program": "our DFT code", "energy_above_hull_meV_per_atom": 92, "magnetic_order": "none"}, "run_times": {"this_property": ["Our DFT code, r²SCAN single point with Bader charges (12 atoms, 384 k-points): 19 s on 16 vCPUs (AMD EPYC)."]}}